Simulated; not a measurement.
{"formula": "Gd16Ir4In4O", "space_group": "F-43m", "property": "orbital make-up of the electronic states", "method": {"name": "r²SCAN, with Löwdin's projections of the states", "program": "our DFT code", "known_error": "In our tests on 61 crystals, our DFT code and VASP agreed within 0.05 eV on a centre and 1 point on a share nine times in ten, but another choice of orbitals often changes a share by 10 to 60% of itself, and typically moves a centre by 0.1 eV, or by 0.3 for an early metal's d and 0.7 for a metal's p."}, "notes": ["Our DFT code projects the states on free atoms' orbitals, made orthogonal by Löwdin's method, and our own script averages over energy, so counts and shares are approximate.", "A shell's centre is the mean energy of the middle 80% of its filled states, over all its element's atoms, and its marks are the means around their 10% and 90% points. Its count includes its share of the bonds, so a formally empty shell has one too.", "What a shell has below the lowest energy that is counted, as in the 2s bands of N, O and F, is left out, so its count can be short.", "r²SCAN puts Gd's filled 4f states about 3 eV too high, and its empty ones too low.", "Energies are from the Fermi level, and states are counted down to −12 eV, or −17 for In 5s. A shell may have gaps between its marks, so its centre is a mean and needn't be a level. Weight in a distant band can pull a mark far out, and the centre too.", "Densities of states are of both spins, and are converged to about 5%, except beside narrow peaks and in dips. Those at the Fermi level are averaged over about 0.1 eV, so beside a steep edge they take in its tail.", "The rest of the states lies in shells that aren't named, such as most elements' outer s, or in no orbital, as between the atoms. Most metals' empty p shells aren't projected on, so their neighbours' counts and shares take in part of that weight.", "The d shell of Gd is wide enough to take in part of the neighbours' states, so its weight in the filled states and at the Fermi level can be too high.", "These states are calculated without spin–orbit coupling, which would split Gd 4f, In 5p and Ir 5d.", "The remaining notes are on the crystal's structure and ground state.", "r²SCAN can choose the wrong magnetic order in a metal."], "caution": "The crystal's structure or ground state is in some doubt; see the notes after the results.", "structure": {"cell": {"a": 13.729}, "sites": [["Gd", "16e", 0.4018, 0.4018, 0.4018], ["Gd", "24f", 0.1835, 0, 0], ["Gd", "24g", 0.5581, 0.25, 0.25], ["Ir", "16e", 0.609, 0.609, 0.609], ["In", "16e", 0.1684, 0.1684, 0.1684], ["O", "4a", 0, 0, 0]], "relaxed_in": "r²SCAN", "starting_structure": "a calculated one from the Open Quantum Materials Database"}, "values": {"filled_shells": {"Gd 5d": {"electrons_per_atom": 2.1, "centre_eV": -1.81, "lower_mark_eV": -4.3, "upper_mark_eV": -0.3}, "Gd 4f": {"electrons_per_atom": 7.0, "centre_eV": -5.36, "lower_mark_eV": -5.7, "upper_mark_eV": -5.0}, "Ir 5d": {"electrons_per_atom": 8.0, "centre_eV": -2.74, "lower_mark_eV": -3.3, "upper_mark_eV": -1.9}, "In 5s": {"electrons_per_atom": 1.1, "centre_eV": -5.71, "lower_mark_eV": -7.7, "upper_mark_eV": -3.2}, "In 5p": {"electrons_per_atom": 2.3, "centre_eV": -2.05, "lower_mark_eV": -5.3, "upper_mark_eV": -0.4}, "O 2p": {"electrons_per_atom": 4.9, "centre_eV": -5.52, "lower_mark_eV": -6.0, "upper_mark_eV": -4.3}}, "states_at_the_fermi_level_per_eV_per_atom": 0.62, "mean_states_per_eV_per_atom_in_ranges_from_the_fermi_level": {"−1.5 to 0 eV": 0.64, "−0.3 to 0 eV": 0.67, "0 to 0.3 eV": 0.62, "0 to 1.5 eV": 1.5}, "shares_at_the_fermi_level_percent": {"Gd 5d": 66, "In 5p": 12, "Ir 5d": 5, "Gd 4f": 3, "In 5s": 1, "the rest": 13}, "states_at_the_fermi_level_per_eV_per_atom_of_its_element": {"Gd 5d": 0.64, "Gd 4f": 0.033, "Ir 5d": 0.18, "In 5s": 0.024, "In 5p": 0.47, "O 2p": 0.034}}, "ground_state": {"method": "r²SCAN", "program": "our DFT code", "energy_above_hull_meV_per_atom": 2, "magnetic_order": "ferrimagnetic", "kind_of_order_is_decided_in_this_method": false}, "notes_on_the_results": {"notes": ["Within 1.5 eV of the Fermi level the density of states, per eV and atom and averaged over about 0.1 eV, is highest (6.20) at +1.45 eV. Within 1.5 eV of the Fermi level it is lowest (0.28) at −1.45 eV.", "The remaining notes are on the crystal's structure and ground state.", "The magnetic order is undecided, since the lowest states are too close to rank with confidence.", "In its magnetic order, a distortion strains the crystal by up to 0.4% and shifts atoms by up to 0.05 Å, which is averaged out in the structure that is given."]}, "run_times": {"this_property": ["Our DFT code, r²SCAN single point with density of states (25 atoms, 5×5×5 k-mesh, 10×10×10 k-mesh for the density of states, spin-polarised): 58 min on 16 vCPUs (Intel Xeon)."]}}